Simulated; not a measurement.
{"molecule": "Zn(O2CH)2", "what": "The cross section and rate for the ionisation of bis(formato)zinc by electrons, with its polarisability, in the gas", "formula": "C2H2O4Zn", "ligands": {"O2CH": "formato"}, "about": "Each species is calculated as one molecule in vacuum, in its lowest form found. Molecules are chosen to fill series, and some have never been made.", "series": ["The ions of M(O2CH)2, in the gas", "The ions of Zn(O2CH)X, in the gas", "The ions of ZnX2, in the gas", "The ions of ZnMe₂₋ₙ(O2CH)ₙ, in the gas", "The ions of ZnCl₂₋ₙ(O2CH)ₙ, in the gas"], "method": {"structure": "The lowest form found of the neutral, a singlet, from starts that the learned potential OrbMol-v2 proposed. It was relaxed in ωB97X-D3(BJ), in PySCF.", "cross_section": "The binary-encounter-Bethe (BEB) model of Kim and Rudd (Phys. Rev. A 50, 3954), a formula with no fitted constant, on the binding and kinetic energies of Hartree–Fock orbitals from PySCF 2.15.1. Those are in def2-TZVP. The level with the largest share (99%) of the orbital that ωB97X-D3(BJ)'s ion lacks is moved to ωB97M-V's vertical ionisation energy, as is any that lies above that, and the others keep Hartree–Fock's energies, which are often too deep. The rates depend strongly on those levels, so they're rougher than the peak. It's the total over all the ions that a collision gives, but leaves out excitation followed by autoionisation. Orbitals of like energies are listed together. Atoms beyond Ne have that basis uncontracted, and SBKJC core potentials, after Huo and Kim (Chem. Phys. Lett. 319, 576). Ionisation from those cores is left out.", "on_G₀W₀'s_levels": "The same sum, on ωB97X-D3(BJ)'s orbitals in that basis, with their binding energies from PySCF's G₀W₀ (density-fitted, by analytic continuation), and with no level moved. Each estimates a band of the photoelectron spectrum, without spin–orbit coupling, though beyond about 20 eV a real band often breaks up into satellites. Levels that DFT puts deeper than 40 eV only keep DFT's energies, and are marked so. A level's make-up is Löwdin's, in the free atoms' orbitals.", "dipole_and_polarisability": "ωB97M-V without its VV10 term, in PySCF, with all electrons in x2c-TZVPPall and diffuse functions. The polarisability is the electronic part alone, from the dipole in small static fields."}, "checks_against_measurements": ["On 13 measured peak cross sections of main-group molecules (etchants, CO2 and halides of Si, Ga, Ge and Sn), BEB on Hartree–Fock's levels is off by a mean of 1.54 Å² (20.6%), and it misses the limits that were set beforehand (20% in values, 50% in their differences, and 85% of those with the right sign). Its mean signed error is -9.8%, and its largest is 3.71 Å². Its differences between related molecules are 38% off, and 10 of the 11 that are clearly not zero have the right sign. On those 13, BEB on G₀W₀'s levels is off by 22.7%, and misses the limits too. On 7 more (alcohols, oxides of nitrogen and C2H2), which are too few to judge, the two are off by 12.5% and 20.6%, or 16.1% and 19.5% with a rough value for SiMe4.", "The rates, and the cross sections away from the peak, aren't checked.", "On 240 measured photoelectron bands up to 20 eV, of 50 small closed-shell molecules with no metal (matched in order), G₀W₀ is off by a mean of 0.24 eV (1.6%) and at most 1.0 eV, which passes the limit of 3% that was set beforehand. On 58 measured first bands of closed shells, many with heavy atoms, G₀W₀ is off by a mean of 0.15 eV (1.3%) and at most 0.5 eV, which passes the limit of 3% that was set beforehand. Radicals' aren't checked.", "On 16 measured polarisabilities (of hydrides, halides, three metallocenes and OsO4), ωB97M-V is off by a mean of 0.31 Å³ (3.6%), which passes the limit of 6% that was set beforehand, as do its trends. It had no case like this one, so this counts as unchecked."], "vertical_ionisation_energy_eV": {"ωB97M-V": 11.51, "PBE0-D3(BJ)": 10.96, "r²SCAN-D4": 10.48, "B2GP-PLYP-D3(BJ)": 11.25, "CCSD(T)": 11.57}, "Hartree–Fock_orbitals_[binding_eV,kinetic_eV,electrons]": [[13.0, 62.6, 4], [13.3, 75.3, 4, "moved to the ionisation energy"], [13.6, 58.1, 2], [14.6, 50.4, 2], [17.1, 55.3, 4], [18.2, 70.4, 4], [19.3, 88.2, 2], [19.7, 58.6, 2], [22.4, 223.1, 4], [22.8, 287.4, 6], [23.3, 119.5, 2], [23.4, 98.2, 2], [36.5, 77.7, 4], [39.8, 67.7, 4], [107.1, 150.9, 6], [159.2, 79.0, 2], [310.1, 436.1, 4], [559.9, 794.5, 8]], "BEB_cross_section_Å²": {"12 eV": 0.051, "15 eV": 0.65, "20 eV": 2.25, "30 eV": 5.5, "50 eV": 8.98, "70 eV": 10.4, "100 eV": 10.9, "200 eV": 9.86, "500 eV": 6.53, "1000 eV": 4.2}, "its_peak": {"eV": 104, "Å²": 10.9}, "BEB_rate_coefficient_for_Maxwellian_electrons_m³_per_s": {"kT = 2 eV": {"value": 8.8e-17, "with_the_methods'_highest_and_lowest_ionisation_energies": [8.7e-17, 1.3e-16]}, "kT = 3 eV": {"value": 9.8e-16, "with_the_methods'_highest_and_lowest_ionisation_energies": [9.7e-16, 1.3e-15]}, "kT = 5 eV": {"value": 8.2e-15, "with_the_methods'_highest_and_lowest_ionisation_energies": [8.2e-15, 9.5e-15]}, "kT = 10 eV": {"value": 5.4e-14, "with_the_methods'_highest_and_lowest_ionisation_energies": [5.4e-14, 5.8e-14]}}, "on_G₀W₀'s_levels": {"G₀W₀_levels_[binding_eV,kinetic_eV,electrons,make-up]": [[11.7, 83.2, 4, "94% O 2p"], [12.0, 67.0, 4, "98% O 2p"], [12.4, 62.0, 2, "74% O 2p"], [13.6, 52.5, 2, "55% O 2p"], [15.6, 105.6, 4, "54% O 2p, 22% C 2p"], [16.3, 67.8, 4, "67% O 2p"], [16.7, 183.1, 2, "48% Zn 3d, 27% O 2p"], [17.4, 153.6, 2, "41% O 2p, 35% Zn 3d"], [18.0, 300.1, 2, "99% Zn 3d"], [18.1, 203.1, 2, "61% Zn 3d"], [18.4, 171.8, 2, "47% Zn 3d, 32% O 2p"], [18.5, 229.7, 4, "74% Zn 3d, 20% O 2p"], [20.9, 50.3, 4, "25% C 2p, 22% O 2p"], [31.0, 79.1, 4, "68% O 2s, 27% C 2p"], [34.0, 68.1, 4, "55% O 2s, 24% C 2s"], [91.1, 150.2, 6, "100% Zn 3p", "DFT's"], [138.4, 78.6, 2, "99% Zn 3s", "DFT's"], [283.6, 435.5, 4, "99% C 1s", "DFT's"], [523.5, 793.8, 8, "100% O 1s", "DFT's"]], "BEB_cross_section_Å²": {"12 eV": 0.0346, "15 eV": 0.865, "20 eV": 2.8, "30 eV": 6.36, "50 eV": 10.1, "70 eV": 11.6, "100 eV": 12.2, "200 eV": 11.1, "500 eV": 7.38, "1000 eV": 4.75}, "its_peak": {"eV": 106, "Å²": 12.2}, "BEB_rate_coefficient_for_Maxwellian_electrons_m³_per_s": {"kT = 2 eV": 1.2e-16, "kT = 3 eV": 1.2e-15, "kT = 5 eV": 1e-14, "kT = 10 eV": 6.3e-14}, "agreement": "Its first level, at 11.67 eV, is 1% above ωB97M-V's vertical ionisation energy. Its peak is 12% above that on Hartree–Fock's levels, and its rate at kT = 3 eV is 26% above theirs."}, "in_ωB97M-V": {"dipole_moment_D": 0.0, "mean_polarisability_Å³": 8.14}, "atoms_in_ωB97X-D3(BJ)_Å": "Zn 0.000 0.000 0.000; O 0.590 1.362 -1.396; C 1.773 1.153 -1.007; O 2.009 0.328 -0.082; H 2.603 1.691 -1.479; O -1.194 -1.652 0.003; C -1.771 -1.155 1.009; O -1.403 -0.041 1.474; H -2.600 -1.694 1.482", "run_times": ["ωB97X-D3(BJ) relaxations of a neutral species, with its vibrations, and its single points in four functionals and with spin–orbit coupling, and its ions at that structure, its Hartree–Fock orbitals and its dipole in small fields, in PySCF (9 atoms): 386 s on 8 vCPUs (AMD EPYC).", "ωB97X-D3(BJ) single points of a neutral and its cation, with the neutral's Hartree–Fock orbitals and G0W0 levels, in PySCF (9 atoms): 131 s on 4 vCPUs (AMD EPYC)."]}